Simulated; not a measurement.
{"formula": "Ni(IO3)2·4H2O", "space_group": "P2_1/c", "property": "Bader charges", "method": {"name": "r²SCAN+rVV10, with Bader's analysis of the density", "program": "our DFT code", "known_error": "In our tests on over 100 crystals, our DFT code's and VASP's mean charges of an element differed by 0.01 e in the median, and by about 0.3 e at most, in perchlorates, where our DFT code's match a calculation with all the electrons."}, "notes": ["Sites are numbered by element in the order of the structure's list, and are given only where an element's atoms differ by 0.05 e or more.", "A Bader charge is not an oxidation state: in a salt it's usually smaller, and in an alloy it also counts how the atoms share the space.", "Our own script averages the atoms' charges, and gives any maximum of the density on a bond between two like atoms of a non-metal or metalloid to those atoms.", "The values leave out spin–orbit coupling.", "The remaining notes are on the crystal's structure and ground state.", "Without a U, the gap in r²SCAN+rVV10 of a compound with moments on an open d shell can be several times too narrow.", "r²SCAN+rVV10 can choose the wrong magnetic order, or give one to a crystal that really has none."], "caution": "The crystal's structure or ground state is in some doubt; see the notes after the results.", "structure": {"cell": {"a": 8.178, "b": 6.336, "c": 8.384, "beta": 99.84}, "sites": [["Ni", "2a", 0, 0, 0], ["H", "4e", -0.0087, 0.1224, 0.6934], ["H", "4e", 0.1586, 0.0054, 0.7629], ["H", "4e", 0.2585, 0.1182, 0.2267], ["H", "4e", 0.2714, 0.2247, 0.0563], ["I", "4e", 0.3399, 0.6873, 0.033], ["O", "4e", 0.0706, 0.0937, 0.7935], ["O", "4e", 0.1147, 0.7169, 0.9803], ["O", "4e", 0.2349, 0.0977, 0.109], ["O", "4e", 0.3414, 0.0761, 0.4432], ["O", "4e", 0.3502, 0.6149, 0.2435]], "relaxed_in": "r²SCAN+rVV10", "starting_structure": "a measured one from the Crystallography Open Database"}, "values": {"mean_charges_e": {"Ni": 1.39, "H": 0.64, "I": 2.68, "O": -1.19}, "charges_of_unlike_sites_e": {"O1": -1.25, "O2": -1.14, "O3": -1.25, "O4": -1.15, "O5": -1.15}, "mean_basin_volumes_Å3": {"Ni": 8.8, "H": 1.6, "I": 17.5, "O": 15.7}}, "ground_state": {"method": "r²SCAN+rVV10", "program": "our DFT code", "energy_above_hull_meV_per_atom": 0, "magnetic_order": "ferromagnetic", "kind_of_order_is_decided_in_this_method": false}, "notes_on_the_results": {"notes": ["The remaining notes are on the crystal's structure and ground state.", "Its volume ends 5% smaller than in the measured structure from which it began. The calculation leaves out thermal and zero-point expansion.", "The magnetic order is undecided, since the lowest states are too close to rank with confidence."]}, "run_times": {"this_property": ["Our DFT code, r²SCAN+rVV10 single point with Bader charges (42 atoms, 90 k-points, spin-polarised): 1.8 min on 16 vCPUs (AMD EPYC)."]}}